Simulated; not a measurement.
{"series": "on hydroxylated hexagonal La₂O₃(0001), with 10.0 OH per nm²: first ZrL₄ binds at O–H and loses L as HL; and in this step the grafted group loses L as HL to another O–H", "what_changes": "the ligand L", "about": "These values are gathered from the members' own records, and the series may have further members that aren't given here. A pair of members is compared in the methods that have both. The methods disagree on it if two put it in opposite orders, each by more than any stated margin, and it's otherwise too close to tell if one is within that margin. Signs are counted likewise. A percentage is null where the mean size is within the margin. Agreement between methods doesn't show that they're right.", "quantities": [{"quantity": "the barrier from the lowest earlier minimum on the surface to the saddle, in eV"}, {"quantity": "the largest rise on the whole way from the reactants to the products, any desorption included, in eV", "methods_and_checks": ["Plane-wave PAW DFT on slabs in the DFT code, with no zero-point terms. A learned potential proposed the structures, r²SCAN+rVV10 converged them, and any other method is a single point on those. This sort of step missed our check against measurements. Against 4 measured apparent activation energies, of silanes with silica's OH and of water with Al–CH₃, with zero-point terms added, r²SCAN+rVV10 was off by 0.27 eV on average (31% of their mean size), and too low in 2. On the same structures the error was 0.26 eV (30%) in HSE06-D3(BJ), 0.28 eV (33%) in rev-vdW-DF2, 0.48 eV (56%) in RPBE. Of 5 differences over 0.3 eV between those cases, r²SCAN+rVV10 had the right sign in 3, and was off by 0.45 eV (55%) on average. One reference was measured in supercritical CO₂, and one is our slope through two measured rates. No barrier of a metal precursor, or on a nitride, was checked. As a rough test of energies, one molecule's ligand exchanges in r²SCAN+rVV10 released this share of a whole cycle's measured heat, which includes the film's condensation: 72% for Al₂O₃. RPBE has no dispersion term, so can put a state that dispersion binds, as it does a large adsorbed molecule, far too high. The methods' agreement is therefore also counted without it."], "members": [{"member": "Cl", "note": "Its own record lists a doubt. Its step draws two distant sites together, and its energies may be far lower at a closer pair. Its largest rise ends at a product far above its lowest.", "r²SCAN+rVV10": 2.41, "HSE06-D3(BJ)": 2.4, "rev-vdW-DF2": 2.13, "RPBE": 1.61, "ωB97M-V": 2.46}, {"member": "NEtMe", "r²SCAN+rVV10": 0.85, "HSE06-D3(BJ)": 0.82, "rev-vdW-DF2": 0.68, "RPBE": 0.47, "ωB97M-V": 0.95}, {"member": "NMe₂", "r²SCAN+rVV10": 0.72, "HSE06-D3(BJ)": 0.66, "rev-vdW-DF2": 0.59, "RPBE": 0.18, "ωB97M-V": 0.78}], "agreement": {"margin": 0.03, "all methods but RPBE": {"on_each_member's_sign": {"agree": 3, "disagree": 0}, "on_each_pair's_order": {"agree": 3, "disagree": 0}}, "all methods": {"on_each_member's_sign": {"agree": 3, "disagree": 0}, "on_each_pair's_order": {"agree": 3, "disagree": 0}}, "HSE06-D3(BJ) against r²SCAN+rVV10": {"on_each_member's_sign": {"agree": 3, "disagree": 0}, "on_each_pair's_order": {"agree": 3, "disagree": 0}, "mean_difference": -0.0333, "mean_absolute_difference_as_percent_of_the_mean_size": 2.5, "mean_absolute_difference_in_changes_between_members_as_percent_of_their_mean_size": 3.0}, "rev-vdW-DF2 against r²SCAN+rVV10": {"on_each_member's_sign": {"agree": 3, "disagree": 0}, "on_each_pair's_order": {"agree": 3, "disagree": 0}, "mean_difference": -0.193, "mean_absolute_difference_as_percent_of_the_mean_size": 14.6, "mean_absolute_difference_in_changes_between_members_as_percent_of_their_mean_size": 8.9}, "ωB97M-V against r²SCAN+rVV10": {"on_each_member's_sign": {"agree": 3, "disagree": 0}, "on_each_pair's_order": {"agree": 3, "disagree": 0}, "mean_difference": 0.07, "mean_absolute_difference_as_percent_of_the_mean_size": 5.3, "mean_absolute_difference_in_changes_between_members_as_percent_of_their_mean_size": 3.0}, "RPBE against r²SCAN+rVV10": {"on_each_member's_sign": {"agree": 3, "disagree": 0}, "on_each_pair's_order": {"agree": 3, "disagree": 0}, "mean_difference": -0.573, "mean_absolute_difference_as_percent_of_the_mean_size": 43.2, "mean_absolute_difference_in_changes_between_members_as_percent_of_their_mean_size": 24.9}}}, {"quantity": "the reaction energy, in eV", "methods_and_checks": ["Plane-wave PAW DFT on slabs in the DFT code, with no zero-point terms. A learned potential proposed the structures, r²SCAN+rVV10 converged them, and any other method is a single point on those. This sort of step missed our check against measurements. Against 4 measured apparent activation energies, of silanes with silica's OH and of water with Al–CH₃, with zero-point terms added, r²SCAN+rVV10 was off by 0.27 eV on average (31% of their mean size), and too low in 2. On the same structures the error was 0.26 eV (30%) in HSE06-D3(BJ), 0.28 eV (33%) in rev-vdW-DF2, 0.48 eV (56%) in RPBE. Of 5 differences over 0.3 eV between those cases, r²SCAN+rVV10 had the right sign in 3, and was off by 0.45 eV (55%) on average. One reference was measured in supercritical CO₂, and one is our slope through two measured rates. No barrier of a metal precursor, or on a nitride, was checked. As a rough test of energies, one molecule's ligand exchanges in r²SCAN+rVV10 released this share of a whole cycle's measured heat, which includes the film's condensation: 72% for Al₂O₃. RPBE has no dispersion term, so can put a state that dispersion binds, as it does a large adsorbed molecule, far too high. The methods' agreement is therefore also counted without it."], "members": [{"member": "Cl", "note": "Its own record lists a doubt. Its step draws two distant sites together, and its energies may be far lower at a closer pair. Its largest rise ends at a product far above its lowest.", "r²SCAN+rVV10": 1.84, "HSE06-D3(BJ)": 1.8, "rev-vdW-DF2": 1.64, "RPBE": 1.2, "ωB97M-V": 1.87}, {"member": "NEtMe", "note": "In RPBE another of its products lies lower.", "r²SCAN+rVV10": 0.22, "HSE06-D3(BJ)": 0.26, "rev-vdW-DF2": 0.11, "RPBE": -0.89, "ωB97M-V": 0.28}, {"member": "NMe₂", "r²SCAN+rVV10": 0.25, "HSE06-D3(BJ)": 0.21, "rev-vdW-DF2": 0.06, "RPBE": -0.95, "ωB97M-V": 0.31}], "agreement": {"margin": 0.03, "all methods but RPBE": {"on_each_member's_sign": {"agree": 3, "disagree": 0}, "on_each_pair's_order": {"agree": 2, "disagree": 0, "too_close_to_tell": 1}}, "all methods": {"on_each_member's_sign": {"agree": 1, "disagree": 2}, "on_each_pair's_order": {"agree": 2, "disagree": 0, "too_close_to_tell": 1}}, "HSE06-D3(BJ) against r²SCAN+rVV10": {"on_each_member's_sign": {"agree": 3, "disagree": 0}, "on_each_pair's_order": {"agree": 2, "disagree": 0, "too_close_to_tell": 1}, "mean_difference": -0.0133, "mean_absolute_difference_as_percent_of_the_mean_size": 5.2, "mean_absolute_difference_in_changes_between_members_as_percent_of_their_mean_size": 4.9}, "rev-vdW-DF2 against r²SCAN+rVV10": {"on_each_member's_sign": {"agree": 3, "disagree": 0}, "on_each_pair's_order": {"agree": 2, "disagree": 0, "too_close_to_tell": 1}, "mean_difference": -0.167, "mean_absolute_difference_as_percent_of_the_mean_size": 21.6, "mean_absolute_difference_in_changes_between_members_as_percent_of_their_mean_size": 5.6}, "ωB97M-V against r²SCAN+rVV10": {"on_each_member's_sign": {"agree": 3, "disagree": 0}, "on_each_pair's_order": {"agree": 2, "disagree": 0, "too_close_to_tell": 1}, "mean_difference": 0.05, "mean_absolute_difference_as_percent_of_the_mean_size": 6.5, "mean_absolute_difference_in_changes_between_members_as_percent_of_their_mean_size": 1.9}, "RPBE against r²SCAN+rVV10": {"on_each_member's_sign": {"agree": 1, "disagree": 2}, "on_each_pair's_order": {"agree": 2, "disagree": 0, "too_close_to_tell": 1}, "mean_difference": -0.983, "mean_absolute_difference_as_percent_of_the_mean_size": 127.7, "mean_absolute_difference_in_changes_between_members_as_percent_of_their_mean_size": 34.6}}}]}